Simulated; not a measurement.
{"formula": "Li2NiCr(PO4)2", "space_group": "P2_1/m", "property": "magnetic ground state among collinear orders", "method": {"name": "r²SCAN+U (U = 2.4 eV on Ni and 1 eV on Cr)", "program": "dft", "known_error": "On oxides and halides with a U in our tests, it told rightly whether a magnet has a net moment or is an antiferromagnet in 158 of 184, missed measured ordered moments by 0.3 μB on average, and gave an order to 10 of 11 that really have none. Its competing phases and elements may have used any of our builds. Put on one zero, their energies agreed within 0.13 meV per atom in nine of ten, but about one magnetic run in fifty ended in another state."}, "notes": ["The moments are spins alone, and a site's is that within a sphere whose radius is about 0.4 of its atom's shortest bond.", "In our tests on oxides, the gap in r²SCAN with a U missed measured ones by 0.5 eV on average, and was about as often too wide as too narrow."], "caution": "Some of these results are doubtful; see the notes after them.", "values": {"magnetic_order": "antiferromagnetic", "kind_of_order_is_decided_in_this_method": true, "net_moment_μB_per_formula_unit": 0.0, "site_moments_μB": {"Ni": [1.71, -1.71], "Cr": [3.14, -3.14]}, "list_of_orders": [{"order": "the ground state's order (spins opposed in all of the Cr–Ni pairs at 3.81 Å, all at 3.97 Å, none at 5.37 Å and none of the Cr–Cr pairs at 5.38 Å)", "energy_meV_per_magnetic_atom": -19.7}, {"order": "spins opposed in all of the Cr–Ni pairs at 3.81 Å, all at 3.97 Å, none at 5.37 Å and all of the Cr–Cr pairs at 5.38 Å", "energy_meV_per_magnetic_atom": -19.0}, {"order": "Cr opposed to Ni (spins opposed in all of the Cr–Ni pairs at 3.81 Å, all at 3.97 Å, all at 5.37 Å and none of the Cr–Cr pairs at 5.38 Å)", "energy_meV_per_magnetic_atom": -18.3}, {"order": "parallel spins", "energy_meV_per_magnetic_atom": 0}]}, "structure": {"cell": {"a": 4.697, "b": 6.074, "c": 10.029, "beta": 91.15}, "sites": [["Li", "2a", 0, 0, 0], ["Li", "2d", 0.5, 0, 0.5], ["Ni", "2e", 0.0211, 0.25, 0.2796], ["Cr", "2e", 0.452, 0.25, 0.7795], ["P", "2e", 0.5827, 0.25, 0.095], ["P", "2e", 0.9127, 0.25, 0.5919], ["O", "2e", 0.2397, 0.25, 0.5984], ["O", "2e", 0.2585, 0.25, 0.1004], ["O", "2e", 0.6912, 0.25, 0.9503], ["O", "2e", 0.7912, 0.25, 0.4476], ["O", "4f", 0.2162, 0.5444, 0.3394], ["O", "4f", 0.2718, 0.551, 0.8347]], "relaxed_in": "r²SCAN+U (U = 2.4 eV on Ni and 1 eV on Cr)", "starting_structure": "a calculated one from the Materials Project"}, "ground_state": {"method": "r²SCAN+U", "program": "dft", "energy_above_hull_meV_per_atom": 56}, "notes_on_the_results": {"notes": ["By their coarse meshes of k-points, the list's energies can be several meV off.", "The lowest calculated mixture of competing phases rests on the fitted energy of Ni, with which that metal's compounds are usually off by 0.1 eV for each of its atoms, and seldom by over 0.3. Alloys and other metal-rich compounds of Ni are left out in r²SCAN+U, and one of them might lower the mixture.", "Spins are opposed in all of the Cr–Ni pairs at 3.80 Å and in all at 3.97 Å.", "This is the lowest state found from 26 collinear starts. The list's distances and energies, per Ni or Cr atom, are from rougher runs with fewer k-points, on the structure relaxed from parallel spins. With the two compared states relaxed and with the full k-points, this state lies 20 meV per Ni or Cr atom below parallel spins. The list leaves out further states, from −17.6 up.", "The electrons with a U may settle in several states, and this is the lowest that a search found in this cell."]}}